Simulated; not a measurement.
{"formula": "CaAg2TeS4", "space_group": "Imma", "property": "electric field gradients and quadrupole couplings", "method": {"name": "r²SCAN", "program": "dft", "known_error": "In our tests on 74 crystals, 83 quadrupole couplings of various elements lay typically 10% from the measured ones, and within 25% four times in five, though small ones can be far off."}, "notes": ["The gradients are for atoms at rest. Vzz is the tensor's principal value of largest size. A coupling is the size of eQVzz/h, for the isotope's tabulated quadrupole moment Q (Stone, IAEA, INDC(NDS)-0833, 2021). A site's number counts its element's sites in the structure's order.", "Spin–orbit coupling is left out, which can move the gradients at and beside Te. In our tests it moved some heavy elements' by next to nothing, and Bi's in Bi₂Se₃ by over half.", "The remaining notes are on the crystal's structure and ground state.", "r²SCAN puts Cu's and Ag's filled d levels too high, so such a compound's gap is typically 0.6 to 1.1 eV too narrow, and can close."], "caution": "Some of these results are doubtful; see the notes after them.", "values": {"sites": {"Ag1": {"Vzz_1e21_V_per_m2": 4.62, "asymmetry": 0.17}, "Ag2": {"Vzz_1e21_V_per_m2": 1.95, "asymmetry": 0.36}, "Ca": {"Vzz_1e21_V_per_m2": 1.03, "asymmetry": 0.33, "isotope": "43Ca", "quadrupole_coupling_size_MHz": 1.01, "highest_NQR_line_MHz": 0.215}, "Te": {"Vzz_1e21_V_per_m2": -5.18, "asymmetry": 0.68}, "S1": {"Vzz_1e21_V_per_m2": -14.6, "asymmetry": 0.14, "Vzz_axis": "along c (along its bonds to Ag and Ca)", "isotope": "33S", "quadrupole_coupling_size_MHz": 24.4, "highest_NQR_line_MHz": 12.3}, "S2": {"Vzz_1e21_V_per_m2": 12.3, "asymmetry": 0.05, "Vzz_axis": "along c (towards a neighbouring Te)", "isotope": "33S", "quadrupole_coupling_size_MHz": 20.7, "highest_NQR_line_MHz": 10.3}}}, "structure": {"cell": {"a": 7.668, "b": 7.833, "c": 11.35}, "sites": [["Ag", "4a", 0, 0, 0], ["Ag", "4c", 0.25, 0.25, 0.25], ["Ca", "4b", 0, 0, 0.5], ["Te", "4d", 0.25, 0.25, 0.75], ["S", "8h", 0, 0.0014, 0.2516], ["S", "8i", 0.2432, 0.25, 0.9843]], "relaxed_in": "r²SCAN", "starting_structure": "a calculated one from the Alexandria database"}, "ground_state": {"method": "r²SCAN", "program": "dft", "energy_above_hull_meV_per_atom": 103, "magnetic_order": "none"}, "notes_on_the_results": {"notes": ["By Löwdin's projections, S1's p orbital along the axis of Vzz holds 1.80 electrons, and the two across it 1.46 each on average; S2's p orbital along the axis of Vzz holds 1.41 electrons, and the two across it 1.72 each on average. These counts move charge from anions to cations, so they compare only between sites with like neighbours, and to about 0.03 electron. In our tests such counts followed large changes of a gradient, but not always those of about 10%.", "At Ag1, Ag2, Ca and Te, a coarser mesh of k-points may change the gradient by up to a quarter, or by 0.04 × 10²¹ V/m² where it is small."]}, "run_times": {"this_property": ["r²SCAN single point with electric field gradients, 2 runs (16 atoms): 13 s (300 k-points) and 18 s (576 k-points) on 16 vCPUs (AMD EPYC).", "r²SCAN single point (16 atoms, 300 k-points): 18 s on 16 vCPUs (AMD EPYC).", "Together these used 13 vCPU-minutes."]}}